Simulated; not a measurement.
{"formula": "C24H30N4NiO2", "space_group": "P-1", "property": "band gap", "method": {"name": "HSE06, without phonons or spin–orbit coupling, but for the values that name the coupling", "program": "dft", "known_error": ""}, "notes": ["If this gap lies between the filled and the empty d levels of Ni, HSE06 may overstate it, since in pyrite it sets such levels over 1 eV farther apart than GW does (Zhang and Jiang, 2021, Front. Chem. 9, 747972).", "HSE06's band edges were sought on its k-mesh, at points where the ground state's bands lie at or near their edges, and where its own levels pointed to a narrower gap. So a place that symmetry doesn't fix is usually taken from those bands, and is only rough.", "Coordinates of k are in the reciprocal axes of the conventional cell."], "values": {"band_gap_eV": 3.45, "gap_type": "direct", "valence_top_at": "near k = (0.11, 0.18, −0.41)", "conduction_bottom_at": "near k = (0.11, 0.18, −0.41)", "least_direct_gap_eV": 3.45, "band_gap_with_spin_orbit_eV": 3.45}, "structure": {"cell": {"a": 5.976, "b": 9.232, "c": 10.243, "alpha": 81.23, "beta": 77.52, "gamma": 82.41}, "sites": [["N", "2i", 0.2381, 0.8419, 0.0117], ["N", "2i", 0.3857, 0.8009, 0.8938], ["H", "2i", 0.01, 0.6572, 0.9684], ["H", "2i", 0.0754, 0.4893, 0.5922], ["H", "2i", 0.0935, 0.1744, 0.5108], ["H", "2i", 0.1307, 0.4885, 0.1728], ["H", "2i", 0.1954, -0.0115, 0.564], ["H", "2i", 0.222, 0.7282, 0.3391], ["H", "2i", 0.2749, 0.1801, 0.2093], ["H", "2i", 0.3448, 0.1333, 0.5825], ["H", "2i", 0.3389, 0.2693, 0.8987], ["H", "2i", 0.4246, 0.6231, 0.4992], ["H", "2i", 0.3763, 0.0678, 0.0808], ["H", "2i", 0.4358, 0.2307, 0.3619], ["H", "2i", 0.4703, 0.0192, 0.2362], ["H", "2i", 0.46, 0.399, 0.9638], ["H", "2i", 0.5098, 0.5954, 0.2138], ["Ni", "1a", 0, 0, 0], ["C", "2i", 0.0221, 0.568, 0.7853], ["C", "2i", 0.032, 0.1111, 0.7258], ["C", "2i", 0.1005, 0.6502, 0.8656], ["C", "2i", 0.1359, 0.5564, 0.6529], ["C", "2i", 0.1664, 0.7931, 0.2526], ["C", "2i", 0.1727, 0.1021, 0.5866], ["C", "2i", 0.2971, 0.7711, 0.1244], ["C", "2i", 0.2984, 0.7243, 0.8144], ["C", "2i", 0.3312, 0.6304, 0.6018], ["C", "2i", 0.4123, 0.7133, 0.6804], ["C", "2i", 0.4246, 0.1113, 0.1626], ["C", "2i", 0.4877, 0.333, 0.8812], ["O", "2i", 0.1129, 0.0251, 0.8189]], "relaxed_in": "r²SCAN+rVV10", "starting_structure": "a measured one from the Crystallography Open Database"}, "ground_state": {"method": "r²SCAN+rVV10", "program": "dft", "energy_above_hull_meV_per_atom": 182, "band_gap_eV": 2.04, "magnetic_order": "none"}, "notes_on_the_results": {"notes": ["The valence bands are as high at a point near k = (0.2, 0.3, −0.05), to within 0.01 eV.", "The conduction bands are as low at the zone-boundary point k = (0, 0, 0.5), to within 0.01 eV.", "Spin–orbit coupling doesn't change the gap in r²SCAN on this structure, and so is taken not to change HSE06's.", "The remaining notes are on the crystal's structure and ground state.", "Its volume ends 6% smaller than in the measured structure from which it began. The calculation leaves out thermal and zero-point expansion."]}, "run_times": {"this_property": ["HSE06 single point with band energies (61 atoms, 20 k-points, bands at 7 k-points): 31 s on 32 vCPUs (AMD EPYC).", "r²SCAN single point, 2 runs (61 atoms): 8 s (20 k-points) and 16 s (80 k-points) on 16 vCPUs (AMD EPYC).", "r²SCAN single point with band energies, 3 runs (61 atoms, 20 k-points): from 8 s (bands at 15 k-points) to 21 s (bands at 84 k-points) on 16 vCPUs (AMD EPYC), summing to 43 s.", "r²SCAN+SOC single point with band energies (61 atoms, 20 k-points, with a search for the band edges over many further k-points): 32 s on 16 vCPUs (AMD EPYC).", "Together these used 43 vCPU-minutes.", "Of these, the runs added for a study of the band edges with spin–orbit coupling (methods run: r²SCAN, r²SCAN+SOC) used 26 vCPU-minutes.", "A calculation may also rest on runs that weren't added for it."]}}